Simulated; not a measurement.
{"formula": "LiMnO(AsO4)", "space_group": "P-1", "property": "relaxed structure and formation energy", "method": {"name": "r²SCAN+U (U = 1.7 eV on Mn)", "program": "dft", "known_error": "On oxides and halides with a U in our tests, it missed measured formation enthalpies by 0.03 eV per atom and volumes by 1% on average. Its competing phases and elements may have used one too. Put on one zero, their energies agreed within 0.13 meV per atom in nine of ten, but about one magnetic run in fifty ended in another state."}, "notes": ["The hull is built from a list of measured and predicted phases of these elements, in the same method. Most of those were relaxed by a learned potential and then loosely by DFT, which in a few left the potential's cell as it was.", "The energies of the metals with a U, and of O₂, F₂ and Cl₂, each have a shift that is fitted to measured formation enthalpies.", "A label such as Mn1 counts that element's sites, in the structure's order.", "The formation energy is relative to bcc Li, Mn's fitted energy, black As (not its usual form) and O₂'s fitted energy.", "Our list of phases has no other structure of this formula, so none was compared.", "Its gap is called direct or indirect in the zone of the magnetic cell, which is twice as large as the crystal's primitive cell and folds its bands.", "In our tests on oxides, the gap in r²SCAN with a U missed measured ones by 0.5 eV on average, and was about as often too wide as too narrow.", "r²SCAN+U can choose the wrong magnetic order, or give one to a crystal that really has none."], "values": {"formation_energy_eV_per_atom": -1.787, "energy_above_hull_meV_per_atom": 30, "band_gap_eV": 1.57, "gap_is_direct": false, "least_direct_gap_eV": 1.63, "density_g_per_cm3": 4.35, "volume_Å3_per_atom": 10.35, "magnetic_order": "antiferromagnetic", "kind_of_order_is_decided_in_this_method": true, "net_moment_μB_per_formula_unit": 0.0, "dimensions_of_bonding": 3, "is_polar": false, "nearest_neighbours_Å": {"As–O": 1.69, "Mn–O": 1.83, "Li–O": 1.95}, "neighbours": {"Li": "5 O at 1.95 to 2.27 Å [distorted LiO₅ square pyramid]", "Mn1 and Mn2": "6 O at 1.83 to 1.95 Å [MnO₆ octahedron, angles 84 to 96°]", "As": "4 O (3 at 1.69 and 1 at 1.71 Å) [AsO₄ tetrahedron, angles 104 to 117°]", "O1 and O4": "1 As at 1.69 Å, 1 Mn at 1.92 to 1.95 Å and 1 Li at 2.07 to 2.14 Å", "O2": "2 Mn at 1.83 and 1.84 Å and 1 Li at 1.95 Å", "O3": "1 As at 1.71 Å, 1 Mn at 1.93 Å and 2 Li at 2.07 and 2.27 Å", "O5": "1 As at 1.69 Å and 1 Mn at 1.90 Å (As–O–Mn 132°)"}, "shortest_distances_of_other_pairs_Å": {"Li–Mn": 2.94, "Li–Li": 3.21, "Mn–Mn": 3.43}, "lowest_mixture_of_other_formulas": [{"formula": "LiAsO3", "space_group": "R-3", "share_of_atoms": 0.625, "formation_energy_eV_per_atom": -1.805, "structure_is_from": "the Materials Project"}, {"formula": "MnO2", "space_group": "P4_2/mnm", "share_of_atoms": 0.375, "formation_energy_eV_per_atom": -1.836, "structure_is_from": "the Materials Project"}], "energy_above_that_mixture_meV_per_atom": 30}, "structure": {"cell": {"a": 5.147, "b": 5.362, "c": 6.858, "alpha": 105.13, "beta": 102.8, "gamma": 106.8}, "sites": [["Li", "2i", 0.3355, 0.7257, 0.2915], ["Mn", "1a", 0, 0, 0], ["Mn", "1b", 0, 0, 0.5], ["As", "2i", 0.3095, 0.6741, 0.7584], ["O", "2i", 0.0319, 0.6512, 0.8552], ["O", "2i", 0.0962, 0.9435, 0.2541], ["O", "2i", 0.2946, 0.8593, 0.5908], ["O", "2i", 0.3008, 0.3617, 0.6143], ["O", "2i", 0.3867, 0.2022, 0.0329]], "relaxed_in": "r²SCAN+U (U = 1.7 eV on Mn)", "before_relaxation": {"source": "a calculated one from the Materials Project", "space_group": "P-1", "cell": {"a": 5.293, "b": 5.449, "c": 7.056, "alpha": 105.84, "beta": 105.72, "gamma": 103.04}, "sites": [["Li", "2i", 0.2877, 0.6866, 0.2668], ["Mn", "1a", 0, 0, 0], ["Mn", "1b", 0, 0, 0.5], ["As", "2i", 0.3135, 0.6587, 0.7612], ["O", "2i", 0.0652, 0.6572, 0.8781], ["O", "2i", 0.1115, 0.9643, 0.2642], ["O", "2i", 0.253, 0.7979, 0.5668], ["O", "2i", 0.3178, 0.3366, 0.6475], ["O", "2i", 0.3696, 0.2025, 0.0378]]}}, "notes_on_the_results": {"notes": ["DFT reaches this structure both by itself and after a learned potential has taken the relaxation's first steps. No distortion of lower symmetry was looked for, except any that an order of spins or orbitals brings, so the crystal may be unstable against one.", "Through its 5 O, Li shares edges with 1 Li and 2 Mn, and corners with 2 Mn and 4 As. Through its 6 O, Mn1 shares corners with 4 Li, 2 Mn (Mn–O–Mn 138°) and 4 As. Through its 6 O, Mn2 shares edges with 4 Li, and corners with 2 Mn (Mn–O–Mn 138°) and 4 As. Through its 4 O, As shares corners with 4 Li and 4 Mn.", "Occupations of the d shells' natural orbitals, out of 1 for each spin, with U = 1.7 eV on Mn: Mn1, majority 0.99 × 3, 0.47, 0.43 and minority 0.35, 0.28, 0.20, 0.14, 0.10; Mn2, majority 0.99 × 3, 0.48, 0.42 and minority 0.35, 0.28, 0.21, 0.14, 0.10."]}, "run_times": {"relaxation_and_ground_state": ["r²SCAN+U single point, 5 runs (16 atoms, spin-polarised): from 13 s (64 k-points) to 2.2 min (240 k-points) on 4 vCPUs, summing to 4.3 min.", "r²SCAN+U single point, 2 runs (16 atoms, spin-polarised): 3 s (245 k-points) and 4 s (288 k-points) on one H100 GPU.", "r²SCAN+U single point, 17 runs: from 10 s to 29 s (both of those: 16 atoms, 120 k-points, spin-polarised, light settings) on 16 vCPUs, summing to 5.0 min.", "r²SCAN+U relaxation (16 atoms, 120 k-points, spin-polarised, 7 steps): 5 s on one H100 GPU.", "r²SCAN+U relaxation, 5 runs (spin-polarised): from 8 s (16 atoms, 64 k-points, 2 steps) to 30 s (32 atoms, 30 k-points, 5 steps) on 16 vCPUs (AMD EPYC), summing to 80 s.", "r²SCAN+U single point with band energies, 3 runs (32 atoms, 120 k-points, spin-polarised): from 32 s (bands at 30 k-points) to 59 s (bands at 66 k-points) on 16 vCPUs (AMD EPYC), summing to 2.4 min.", "Together these used 2.6 vCPU-hours and 12 s of an H100."]}}